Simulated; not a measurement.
{"formula": "PtAu2Zn7", "space_group": "P3m1", "property": "Mössbauer parameters", "of": {"nucleus": "197Au"}, "method": {"name": "r²SCAN", "program": "dft", "known_error": "Those of linear gold(I) were 11 to 38% too small, and those of square-planar gold(III) up to 1.9 mm/s off, most of all where the measured one is near zero."}, "notes": ["Spin–orbit coupling is left out, which can move the gradients at and beside Pt and Au. In our tests it moved some heavy elements' by next to nothing, and Bi's in Bi₂Se₃ by over half.", "The line was fitted to shifts from −1.47 to +2.45 mm/s, so one outside that range may be further off."], "structure": {"cell": {"a": 4.285, "c": 10.422}, "sites": [["Pt", "1a", 0, 0, 0], ["Au", "1b", "1/3", "2/3", 0.3485], ["Au", "1c", "2/3", "1/3", 0.6877], ["Zn", "1a", 0, 0, 0.2491], ["Zn", "1a", 0, 0, 0.7513], ["Zn", "1b", "1/3", "2/3", 0.1048], ["Zn", "1b", "1/3", "2/3", 0.5936], ["Zn", "1b", "1/3", "2/3", 0.8565], ["Zn", "1c", "2/3", "1/3", 0.4343], ["Zn", "1c", "2/3", "1/3", 0.9712]], "relaxed_in": "r²SCAN", "starting_structure": "a calculated one from the Alexandria database"}, "values": {"sites": {"Au1": {"isomer_shift_mm_per_s": null, "quadrupole_splitting_mm_per_s": -2.0, "Vzz_1e21_V_per_m2": -18.9, "asymmetry": 0, "Vzz_axis": "along c (towards a neighbouring Zn)"}, "Au2": {"isomer_shift_mm_per_s": null, "quadrupole_splitting_mm_per_s": 1.29, "Vzz_1e21_V_per_m2": 12.1, "asymmetry": 0, "Vzz_axis": "along c (towards a neighbouring Zn)"}}}, "ground_state": {"method": "r²SCAN", "program": "dft", "energy_above_hull_meV_per_atom": 50, "magnetic_order": "none"}, "notes_on_the_results": {"notes": ["The parameters are for atoms at rest. Velocities are for the γ ray of 77.3 keV. The splitting has the sign of eQVzz, for the ground level's tabulated quadrupole moment Q of +547 mb (Stone, IAEA, INDC(NDS)-0833, 2021). A site's number counts its element's sites in the structure's order.", "At Au1 the isomer shift comes out as +4.91 mm/s.", "At Au2 the isomer shift comes out as +4.65 mm/s.", "By Löwdin's projections in the DFT code, Au1's d orbitals hold 9.79 electrons, and dxy + dx²−y² − (dxz + dyz)/2 − dz² is +0.02, with z along the axis of Vzz; Au2's d orbitals hold 9.78 electrons, and dxy + dx²−y² − (dxz + dyz)/2 − dz² is −0.02, with z along the axis of Vzz. These counts move charge from anions to cations, so they compare only between sites with like neighbours, and to about 0.03 electron. A positive imbalance makes Vzz more positive, but uneven p orbitals, which aren't counted, often outweigh it.", "The isomer shift is against a source in Pt, from the density at the nucleus by a straight line that is fitted to the measured shifts of 12 sites. It misses those by nearly a fifth of their range, so the shift isn't given as a value."]}, "run_times": {"this_property": ["r²SCAN single point with electric field gradients (10 atoms, 2,888 k-points): 3.3 min on 4 vCPUs (Intel Xeon).", "r²SCAN single point with electric field gradients on a coarser k-mesh as a check (10 atoms, 1,125 k-points): 73 s on 4 vCPUs (Intel Xeon).", "r²SCAN single point (10 atoms, 576 k-points): 38 s on 4 vCPUs (AMD EPYC).", "Together these used 21 vCPU-minutes."]}}